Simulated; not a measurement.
{"formula": "SrCa(O2)2", "space_group": "C2/m", "property": "phonon spectrum", "method": {"name": "harmonic phonons by finite displacements in r²SCAN", "program": "Our DFT code for the forces and phonopy 4.13 for the interpolation, with our own scripts for the force constants and sums", "known_error": "In our tests of r²SCAN, 11 of 136 crystals with a measured structure had an imaginary mode, and in 7 crystals whose lowest mode was at 20i to 73i cm⁻¹, VASP's lay within 9 cm⁻¹ of it."}, "notes": ["The force constants are from frozen waves at 14 distinct wavevectors, on a superlattice that is at least 14 Å across.", "The LO–TO splitting is from Born charges and ε∞ found by perturbation theory in our DFT code with r²SCAN.", "The zone's boundary is listed only where a wave doubles the cell.", "The dispersion's lines are in the reciprocal axes of the conventional cell, and run from Γ up to the wave that doubles the primitive cell. A point with * is interpolated, which is least sure for the lowest branches, and can make a real mode imaginary. At ζ = 0 the longitudinal modes have their shift for that direction.", "A negative frequency is an imaginary one.", "Wavevectors q are in the reciprocal axes of the conventional cell.", "The remaining notes are on the crystal's structure and ground state.", "The gap in r²SCAN is typically 20 to 30% too narrow, by our tests."], "caution": "Some of these results are doubtful; see the notes after them.", "values": {"has_imaginary_modes": true, "most_imaginary_frequency_cm-1": -62, "most_imaginary_at": "q = (1/2, 1/2, 1/2)", "highest_frequency_cm-1": 926, "optical_frequencies_at_gamma_cm-1": [84, 138, 159, 168, 186, 212, 217, 241, 265, 305, 319, 319, 380, 885, 926], "frequencies_at_zone_boundary_cm-1": {"q = (1/2, 1/2, 1/2)": [-62, 62, 110, 144, 162, 164, 197, 213, 243, 251, 278, 280, 327, 346, 348, 384, 883, 923], "q = (0, 0, 1/2)": [37, 62, 78, 83, 109, 159, 163, 186, 217, 226, 243, 279, 319, 355, 379, 400, 885, 926], "q = (1, 0, 1/2)": [43, 102, 148, 152, 161, 170, 196, 199, 216, 239, 267, 299, 312, 312, 339, 361, 885, 921], "q = (1/2, 1/2, 0)": [76, 102, 120, 140, 174, 175, 206, 209, 218, 236, 258, 266, 319, 343, 350, 388, 884, 923], "q = (1, 0, 0)": [81, 104, 116, 133, 151, 171, 186, 202, 208, 245, 268, 290, 295, 326, 340, 362, 885, 921]}, "dispersion_cm-1": {"(ζ, 0, 0)": {"ζ = 0": [0, 0, 0, 84, 137, 159, 177, 186, 212, 240, 265, 305, 308, 319, 380, 401, 885, 926], "ζ = 1/4*": [35, 43, 78, 110, 130, 155, 177, 203, 209, 250, 257, 297, 314, 321, 378, 388, 885, 926], "ζ = 1/2": [63, 83, 114, 121, 158, 170, 175, 193, 234, 237, 257, 287, 320, 327, 355, 373, 884, 924], "ζ = 3/4*": [78, 105, 110, 133, 164, 173, 182, 199, 212, 250, 259, 284, 314, 328, 335, 366, 885, 922], "ζ = 1": [81, 104, 116, 133, 151, 171, 186, 202, 208, 245, 268, 290, 295, 326, 340, 362, 885, 921]}, "(0, ζ, 0)": {"ζ = 0": [0, 0, 0, 84, 138, 159, 168, 212, 217, 241, 260, 265, 305, 319, 380, 460, 885, 926], "ζ = 1/4*": [53, 65, 84, 124, 141, 167, 168, 205, 221, 251, 254, 269, 315, 321, 364, 444, 885, 925], "ζ = 1/2": [-37, 98, 107, 145, 173, 181, 203, 209, 216, 238, 259, 268, 321, 325, 345, 393, 884, 923], "ζ = 7/12*": [-43, 105, 115, 147, 177, 186, 199, 200, 220, 239, 257, 274, 320, 322, 345, 377, 885, 922], "ζ = 3/4*": [47, 102, 128, 152, 163, 171, 194, 202, 213, 242, 257, 286, 305, 324, 352, 358, 885, 921], "ζ = 1": [81, 104, 116, 133, 151, 171, 186, 202, 208, 245, 268, 290, 295, 326, 340, 362, 885, 921]}, "(0, 0, ζ)": {"ζ = 0": [0, 0, 0, 88, 137, 159, 186, 201, 212, 218, 243, 277, 305, 319, 380, 435, 885, 926], "ζ = 1/8*": [21, 25, 29, 87, 135, 159, 185, 186, 213, 226, 243, 279, 309, 319, 380, 431, 885, 926], "ζ = 1/4*": [40, 47, 50, 85, 128, 159, 166, 186, 217, 228, 243, 281, 319, 324, 380, 422, 885, 926], "ζ = 3/8*": [45, 55, 71, 81, 117, 159, 161, 186, 219, 225, 243, 280, 319, 343, 380, 408, 885, 926], "ζ = 1/2": [37, 62, 78, 83, 109, 159, 163, 186, 217, 226, 243, 279, 319, 355, 379, 400, 885, 926]}}, "density_of_states": {"bin_width_cm-1": 50, "percent_of_modes": [2, 8, 11, 16, 16, 11, 12, 8, 2, 0, 0, 0, 0, 0, 0, 0, 0, 6, 6], "percent_imaginary": 2.1}, "mean_frequency_cm-1": null, "zero_point_energy_meV_per_atom": null, "vibrational_entropy_J_per_K_mol_atoms": null, "isochoric_heat_capacity_J_per_K_mol_atoms": null}, "structure": {"cell": {"a": 6.164, "b": 4.777, "c": 5.591, "beta": 92.58}, "sites": [["Sr", "2a", 0, 0, 0], ["Ca", "2d", 0, 0.5, 0.5], ["O", "4i", 0.1102, 0, 0.452], ["O", "4i", 0.4127, 0, 0.0882]], "relaxed_in": "r²SCAN", "starting_structure": "a calculated one from the Open Quantum Materials Database"}, "ground_state": {"method": "r²SCAN", "program": "our DFT code", "energy_above_hull_meV_per_atom": 37, "magnetic_order": "none"}, "notes_on_the_results": {"notes": ["There are imaginary modes at 4 of the 14 wavevectors that were calculated. The lowest calculated mode is 62i cm⁻¹ at q = (1/2, 1/2, 1/2). It has 61% of its kinetic energy on Sr and 32% on O, and moves the atoms mostly along c. O moves furthest. So the crystal would distort at 0 K, unless zero-point motion prevents it. Heat can make such a structure stable, which harmonic phonons can't show.", "The optical frequencies at Γ are without the shift of the longitudinal modes, which takes none above the highest.", "The sums over the modes don't count as values, since they need every mode to be real. With every imaginary mode, which is 2.1% of all, taken as a real one of the same size, the sums over the zone give a mean frequency of 294 cm⁻¹, a zero-point energy of 54.7 meV per atom, and at 298 K an entropy of 25.7 and a heat capacity of 20.6 J/(K·mol of atoms). The lowest gap in the spectrum runs from 460 to 883 cm⁻¹.", "The remaining notes are on the crystal's structure and ground state.", "Another structure of this formula, one from OQMD in space group C2, lies 19 meV per atom below the crystal."]}, "run_times": {"this_property": ["Our DFT code, r²SCAN single point, 58 runs: from 9 s (6 atoms, 256 k-points) to 27 s (12 atoms, 128 k-points) on 4 vCPUs (AMD EPYC), summing to 18 min.", "Our DFT code, r²SCAN single point, 58 runs (24 atoms, 64 k-points): 9 to 20 s each on 16 vCPUs, summing to 13 min.", "Our DFT code, r²SCAN DFPT permittivity and Born charges with their ground state (6 atoms, 196 k-points, further k-points of its own for the field's response): 10 s on 16 vCPUs (AMD EPYC).", "phonopy, phonon spectrum and thermal properties from given force constants (6 atoms): 3 s on 4 vCPUs (AMD EPYC).", "phonopy, phonon density of states from given force constants (6 atoms): 2 s on 4 vCPUs (AMD EPYC).", "phonopy, phonon dispersion from given force constants (6 atoms): 2 s on 4 vCPUs (AMD EPYC).", "Together these used 4.8 vCPU-hours."]}}